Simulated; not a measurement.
{"material": "amorphous Si₅₄Al₄₆ oxynitride with 45% N", "family": "silicate glasses and oxynitrides", "design": {"base": "Si", "second": "Al", "second_percent": 46, "third": null, "third_percent": 0, "fourth": null, "fourth_percent": 0, "nitrogen": 45}, "nominal_atomic_percent": {"Al": 18.81, "N": 26.59, "O": 32.5, "Si": 22.09}, "method": "One cell of this glass, which learned potentials quenched from the melt and DFT then relaxed. One cell's values scatter about the glass's. Springs kept the hot anions from pairing. So fast a quench leaves more disorder than a real glass has, and the composition may really crystallise or unmix. VASP then calculated the cells in r²SCAN+rVV10 at one k-point, without spin. A cell counts as relaxed if no force is over 0.15 eV/Å. A learned potential proposes how the ions follow a strain or a field, and directions in which it slides are pinned. That can leave one cell's modulus a fifth too high. The moduli are Voigt's averages, an upper bound. Neighbours are counted within 1.32 times the cation's usual distance to its three nearest anions, and their means are over the cations. The mean bond length averages each kind of bond's median. The formation energy is from the elements' crystals and molecules, whose runs had their own cutoff and k-meshes, with no correction. The electrons' responses are plain r²SCAN's. The spectrum is of independent electrons on a finer mesh, with the empty bands raised by HSE06's shift. Tauc's line is fitted where α is 30,000 to 200,000 per cm, and no gap is given where it ends well below the cells' lowest transitions. The index is at 633 nm, from ε∞ in a finite field, with that spectrum's dispersion.", "check_against_measurements": {"summary": "Against measurements on dense films and bulk glasses of oxides and oxynitrides, this method's mean error, and its root-mean-square error in a change, were: density 1% low and 5% (45 cases); Young's modulus 18% low and 21% (29 cases); index 1% high and 3% (34 cases); dielectric constant κ 3% low and 37% (76 cases); Tauc gap 13% low and 23% (31 cases, and 1 with no value). Over amorphous materials of all sorts, they were 1% high and 2% for 50 bond lengths, and 1% high and 13% for 53 coordination numbers. No formation energy or thermal conductivity was compared.", "properties": {"density": {"bar": "met", "least_change_taken_as_resolved": "12%"}, "Young's modulus": {"bar": "missed, with an error in a change of 21% (23% among films), against a bar of 11% and 64% for predicting no change", "least_change_taken_as_resolved": "26%"}, "refractive index": {"bar": "missed, with an error in a change of 4.1% among films, against a bar of 3.5% and 19% for predicting no change", "least_change_taken_as_resolved": "7%"}, "dielectric constant κ": {"bar": "missed, with an error in a change of 37% (45% among films), against a bar of 15% and 90% for predicting no change", "least_change_taken_as_resolved": "45%"}, "Tauc gap": {"bar": "missed, with an error in a change of 23%, against a bar of 9% and 39% for predicting no change", "least_change_taken_as_resolved": "26%"}, "mean bond length": {"bar": "missed, with an error in a change of 2.7% among films, against a bar of 2% and 22% for predicting no change", "least_change_taken_as_resolved": "4%"}, "mean coordination number": {"bar": "missed, with an error in a change of 13% (15% among films), against a bar of 10% and 69% for predicting no change", "least_change_taken_as_resolved": "17%"}}}, "atoms_in_the_cell": {"Al": 18, "N": 26, "O": 32, "Si": 22}, "density_g_per_cm3": 2.821, "youngs_modulus_gpa": 149.449, "mean_coordination": 4.1, "mean_bond_length_angstrom": 1.764, "formation_energy_ev_per_atom": -2.11, "static_dielectric_constant": 7.998, "refractive_index": 1.779, "tauc_gap_ev": 4.829, "bulk_modulus_gpa": 102.728, "shear_modulus_gpa": 59.422, "electronic_dielectric_constant": 3.096, "hse06_gap_between_levels_at_gamma_ev": 4.329, "failures": [], "structure_from_the_learned_potential": {"cubic_cell_side_angstrom": 10.532, "positions_angstrom": {"Al": [[7.829, 10.253, 5.409], [1.661, 4.685, 0.376], [6.95, 0.523, 8.644], [4.677, 1.338, 5.372], [6.189, 9.445, 0.762], [2.06, 1.747, 10.371], [9.711, 1.676, 7.202], [7.109, 2.248, 5.862], [8.282, 5.096, 4.63], [6.018, 4.376, 3.442], [0.709, 10.441, 5.293], [4.407, 10.151, 3.156], [4.001, 9.796, 9.029], [9.83, 1.188, 3.175], [9.575, 9.01, 3.157], [9.243, 5.524, 9.67], [0.957, 7.092, 9.461], [4.006, 2.885, 2.41]], "N": [[2.805, 9.843, 2.335], [7.148, 5.769, 3.351], [8.135, 1.138, 2.358], [0.82, 0.488, 7.352], [1.891, 8.995, 5.363], [1.377, 5.312, 2.197], [8.043, 0.945, 6.921], [3.503, 0.337, 6.36], [9.81, 9.971, 1.504], [1.173, 7.984, 0.754], [6.466, 0.987, 4.634], [10.44, 8.713, 9.201], [3.477, 7.114, 1.955], [10.296, 2.828, 2.257], [4.187, 4.551, 3.2], [9.538, 10.297, 4.546], [6.679, 2.391, 9.072], [3.834, 1.397, 3.73], [2.732, 1.911, 1.491], [5.007, 6.214, 10.014], [9.201, 1.617, 10.341], [5.549, 10.044, 8.166], [0.726, 7.868, 3.156], [0.943, 3.185, 10.215], [7.392, 10.289, 10.317], [6.302, 7.75, 1.462]], "O": [[2.526, 6.428, 4.438], [9.877, 4.929, 3.931], [3.065, 1.147, 8.92], [9.128, 6.949, 1.83], [9.216, 3.109, 8.109], [4.541, 9.186, 4.52], [7.752, 6.274, 9.817], [5.881, 2.748, 2.493], [4.191, 3.905, 8.632], [8.699, 5.526, 6.266], [2.335, 2.681, 6.673], [1.076, 0.879, 3.73], [8.84, 3.978, 10.471], [7.966, 8.438, 3.432], [0.778, 4.685, 6.528], [4.546, 8.914, 0.056], [10.406, 2.311, 5.703], [6.424, 4.84, 8.042], [1.142, 0.11, 10.142], [5.482, 2.608, 6.644], [3.405, 4.281, 0.525], [7.201, 3.665, 4.808], [0.102, 5.893, 0.177], [6.945, 8.939, 6.051], [1.574, 3.576, 4.23], [10.274, 6.136, 8.324], [4.306, 8.223, 6.769], [2.323, 5.839, 9.499], [6.401, 7.435, 8.003], [2.463, 9.039, 8.569], [0.226, 7.086, 5.845], [5.745, 0.064, 2.119]], "Si": [[4.799, 7.338, 0.802], [2.483, 1.21, 7.338], [2.215, 8.335, 2.093], [0.219, 6.729, 1.761], [0.218, 9.351, 0.256], [5.669, 3.398, 8.127], [7.525, 7.16, 2.517], [1.14, 3.338, 5.772], [1.348, 7.515, 4.767], [8.507, 0.446, 0.831], [6.605, 1.301, 2.933], [8.297, 2.761, 9.4], [1.029, 9.815, 8.591], [0.457, 4.104, 3.143], [10.189, 5.834, 6.699], [5.852, 8.691, 7.181], [3.518, 9.245, 5.768], [3.05, 5.759, 3.01], [2.436, 0.921, 2.807], [3.806, 5.069, 9.711], [6.416, 6.198, 8.97], [10.097, 2.87, 0.571]]}}, "structure_relaxed_by_dft": {"cubic_cell_side_angstrom": 10.524, "positions_angstrom": {"Al": [[7.822, 10.234, 5.409], [1.659, 4.694, 0.366], [6.956, 0.497, 8.633], [4.679, 1.329, 5.366], [6.185, 9.434, 0.763], [2.071, 1.761, 10.36], [9.694, 1.677, 7.179], [7.109, 2.241, 5.869], [8.271, 5.092, 4.625], [6.014, 4.366, 3.445], [0.712, 10.424, 5.301], [4.404, 10.139, 3.15], [4.004, 9.762, 9.008], [9.821, 1.222, 3.211], [9.575, 9.02, 3.152], [9.238, 5.54, 9.676], [0.964, 7.094, 9.444], [4.009, 2.884, 2.411]], "N": [[2.797, 9.841, 2.333], [7.143, 5.755, 3.345], [8.139, 1.129, 2.373], [0.813, 0.489, 7.328], [1.879, 8.981, 5.373], [1.381, 5.316, 2.199], [8.033, 0.925, 6.925], [3.501, 0.335, 6.354], [9.808, 9.955, 1.498], [1.179, 7.973, 0.748], [6.467, 0.98, 4.64], [10.438, 8.714, 9.189], [3.472, 7.108, 1.956], [10.291, 2.835, 2.259], [4.189, 4.546, 3.206], [9.529, 10.3, 4.553], [6.669, 2.368, 9.077], [3.841, 1.388, 3.724], [2.727, 1.923, 1.493], [5.012, 6.206, 10.005], [9.189, 1.623, 10.344], [5.55, 10.022, 8.145], [0.714, 7.869, 3.151], [0.939, 3.19, 10.197], [7.394, 10.274, 10.317], [6.294, 7.742, 1.465]], "O": [[2.512, 6.426, 4.437], [9.872, 4.939, 3.935], [3.063, 1.15, 8.905], [9.115, 6.909, 1.812], [9.195, 3.1, 8.094], [4.528, 9.173, 4.515], [7.753, 6.301, 9.823], [5.882, 2.746, 2.495], [4.185, 3.899, 8.617], [8.674, 5.523, 6.266], [2.32, 2.684, 6.669], [1.076, 0.882, 3.741], [8.83, 3.988, 10.461], [7.979, 8.419, 3.415], [0.776, 4.699, 6.531], [4.538, 8.904, 0.052], [10.377, 2.339, 5.686], [6.443, 4.814, 8.068], [1.14, 0.127, 10.134], [5.479, 2.595, 6.647], [3.402, 4.295, 0.525], [7.201, 3.652, 4.806], [0.118, 5.889, 0.175], [6.939, 8.909, 6.025], [1.58, 3.586, 4.228], [10.262, 6.139, 8.321], [4.292, 8.202, 6.767], [2.326, 5.848, 9.474], [6.398, 7.403, 7.972], [2.457, 9.035, 8.55], [0.2, 7.087, 5.832], [5.745, 0.061, 2.119]], "Si": [[4.796, 7.328, 0.805], [2.482, 1.213, 7.325], [2.216, 8.332, 2.092], [0.217, 6.726, 1.76], [0.224, 9.344, 0.253], [5.666, 3.383, 8.135], [7.522, 7.142, 2.508], [1.133, 3.354, 5.768], [1.333, 7.511, 4.763], [8.508, 0.444, 0.839], [6.605, 1.297, 2.938], [8.284, 2.76, 9.399], [1.024, 9.818, 8.579], [0.46, 4.114, 3.14], [10.165, 5.837, 6.699], [5.848, 8.667, 7.163], [3.506, 9.232, 5.768], [3.054, 5.754, 3.016], [2.432, 0.931, 2.804], [3.805, 5.07, 9.694], [6.421, 6.192, 8.969], [10.09, 2.874, 0.569]]}}, "run_times": ["melt and quench on the learned potential PET-MAD-S 1.6 (with VASP's single points, to correct its pressure), 6 runs (98 to 100 atoms): 5,853 to 6,246 s each on 4 vCPUs (AMD EPYC).", "r²SCAN+rVV10 relaxation in VASP, 6 runs (98 to 100 atoms): 224 to 401 s each on 16 vCPUs (AMD EPYC, Intel Xeon).", "r²SCAN response to a field in VASP, 4 runs (98 to 100 atoms): 450 to 994 s each on 16 vCPUs (AMD EPYC, Intel Xeon).", "r²SCAN+rVV10 force constants in VASP, 4 runs (98 to 100 atoms): 346 to 1,353 s each on 16 vCPUs (AMD EPYC).", "r²SCAN+rVV10 elastic constants in VASP, 6 runs (98 to 100 atoms): 608 to 893 s each on 16 vCPUs (AMD EPYC, Intel Xeon).", "HSE06 levels in VASP, 4 runs (98 to 100 atoms): 66 to 132 s each on 16 vCPUs (AMD EPYC, Intel Xeon).", "r²SCAN optical spectrum in VASP, 4 runs (98 to 100 atoms): 368 to 443 s each on 16 vCPUs (AMD EPYC, Intel Xeon)."]}